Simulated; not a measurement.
{"material": "amorphous SiO₂/largely crystalline HfO₂ with an oxide layer of 75% Tc and 25% Ge", "family": "dipole layers between amorphous silica and largely crystalline hafnia", "design": {"dopant": "Ge", "codopant": "Tc", "share": 75}, "added_cations_1e14_per_cm2": {"Ge": 1.81, "Tc": 5.44}, "method": "Learned potentials made this structure. NEP89 quenched the two films, and PET-MAD relaxed them, and then, with every mass set to 25 u, melted the middle of the stack at 5000 K, held it at 3200 K for 4.5 ps, cooled it to 1400 K in 9 ps and then to 100 K, and relaxed it. r²SCAN at 500 eV (PAW, Γ point, dipole correction) then relaxed it for up to 12 steps, towards 0.12 eV/Å. Atoms tagged 0 stayed where the potentials put them, and those tagged 2 moved as one body. The undoped stacks' and crystalline oxides' values were calculated beforehand in the DFT code, with the same PAW files. A threshold shift is the vacuum step of a blank, which is the same stack with a layer of HfO₂, less this stack's. In trials with Tc alone, no chain of bonds joined the silica to the hafnia in 8 of 11 cells. The shift of such a cell is that of two separate faces with the oxide between them, and not of a bonded gate stack.", "check_against_measurements": "This method missed its check: for six elements, differences between mean shifts were 0.32 V off, where 0.25 was allowed and predicting no change gives 0.44. That supports a large change's direction, and not its size. The other quantities are unchecked. No measured shift was compared for Ge. No measured shift was compared for Tc.", "limits": "There is no silicon channel, gate metal or fixed charge, and the layer was put at the interface by hand. The potentials have no explicit long-range electrostatics. PET-MAD's energies favour large dipoles more than r²SCAN's do, so it probably exaggerates differences between layers. The slab's free faces can set its gap. The melt's height is fixed by an assumed volume for each oxide, which the added thickness mostly repeats.", "note": "This is one small glass. Its step scatters from glass to glass by 0.6 to 1.2 V, depending on the layer, so only the mean of many is a prediction. A state's shares are as the DFT code divides it among the atoms, and another division would give other shares.", "zero_of_the_shifts": "The blank only adds HfO₂ to HfO₂, which should shift nothing, yet its vacuum step lies 0.26 ± 0.05 V from that of the stack with no layer, for an unknown cause. So the zero of these shifts is unsure by about that much, and those from the blank were mostly more negative than the measured ones.", "left_out_of_the_mean_because": "the gap was under 0.2 eV", "r2SCAN": {"vacuum_step_hafnia_less_silica_eV": -2.557, "slab_gap_eV": 0.088, "highest_filled_state_shares": {"O": 0.95, "Si": 0.05, "Hf": 0.0, "Tc": 0.0, "Ge": 0.0}, "lowest_empty_state_shares": {"O": 0.5, "Si": 0.01, "Hf": 0.0, "Tc": 0.49, "Ge": 0.0}, "threshold_shift_V": 1.135, "largest_force_left_eV_per_angstrom": 0.773, "dopants": {"Ge": {"effective_coordination_number": 4.94, "oxygen_bond_angstrom": 1.838, "share_of_its_oxygens_on_Si": 0.0, "share_of_its_oxygens_on_Hf": 0.89}, "Tc": {"effective_coordination_number": 3.77, "oxygen_bond_angstrom": 1.712, "share_of_its_oxygens_on_Si": 0.04, "share_of_its_oxygens_on_Hf": 0.26}}, "Si_O_Si_bridges": 47, "oxygens_on_one_Si": 3, "O_O_bonds": 0}, "structure_from_the_learned_potentials": {"cell_angstrom": [10.5, 10.5, 32.0], "elements": "O O Si O O O O O O Si Si O Si Si Si O O O Si O O O Si O O O Si Si O O Si O O O Si O Si O O Si O O O O O Si O Si O Si Si O O Si Si Si O O O O O Si O O O O Si Si O O O O Hf Hf O Hf O O Hf O Hf O O Hf Hf O Hf O Hf O O O O O O Hf O O O O O Hf O Hf O O Hf Hf O O Hf O O O O O O O O O Hf O O O O Hf O O Hf Hf Hf O O Hf O Hf Hf O O O O O Hf O Tc O Ge O Tc O Tc O O O O O O O Tc O Tc Tc O O O O O O O O O O O Ge O O O", "tags": "100001000111110101000100000111101001000111011101100111001001000100101010111212121111222121222211111122111121212122212122121122121111222222221122111111111111111111111111111111111", "positions_angstrom": [[5.274, 4.022, 10.33], [2.27, 1.735, 8.597], [4.449, 5.534, 6.4], [8.019, 7.15, 5.407], [8.524, 3.012, 6.632], [10.19, 5.424, 10.566], [5.318, 6.712, 5.659], [0.569, 9.319, 8.847], [6.514, 10.289, 7.897], [2.893, 0.796, 9.809], [2.276, 7.894, 11.974], [5.77, 8.532, 9.902], [10.071, 2.288, 12.835], [1.397, 0.113, 12.536], [6.81, 8.898, 8.715], [8.505, 2.62, 13.157], [5.598, 1.404, 6.034], [8.32, 9.057, 9.336], [6.651, 0.181, 6.299], [6.735, 7.722, 7.605], [9.37, 0.597, 8.051], [2.297, 0.752, 13.732], [8.494, 4.187, 7.744], [1.124, 5.967, 8.523], [9.398, 8.479, 7.098], [2.342, 7.92, 7.376], [1.857, 1.486, 7.01], [9.612, 3.918, 10.386], [4.151, 1.556, 10.532], [2.444, 6.493, 12.768], [7.402, 3.453, 12.307], [7.057, 4.287, 8.445], [4.642, 5.6, 13.299], [2.818, 5.676, 6.306], [5.484, 4.293, 8.789], [6.156, 3.869, 15.396], [4.62, 2.615, 6.532], [8.17, 0.663, 5.862], [8.886, 5.684, 7.328], [5.031, 7.757, 11.13], [1.384, 9.005, 12.74], [6.218, 7.46, 12.245], [1.88, 10.378, 6.778], [4.372, 6.31, 10.865], [10.44, 2.92, 11.368], [1.18, 5.966, 10.141], [4.791, 5.529, 7.995], [3.447, 5.37, 11.977], [3.749, 8.615, 11.69], [1.972, 9.331, 8.011], [1.638, 6.504, 7.056], [8.071, 3.78, 10.87], [10.374, 0.686, 12.72], [6.11, 6.144, 13.206], [9.27, 1.555, 6.728], [6.573, 7.714, 5.985], [1.467, 7.497, 10.611], [0.367, 1.914, 6.451], [4.869, 4.063, 5.8], [6.052, 2.556, 12.202], [4.868, 2.918, 8.134], [9.285, 6.987, 6.446], [3.149, 9.836, 9.003], [0.711, 3.252, 16.763], [9.59, 3.572, 8.772], [6.321, 9.27, 5.513], [4.695, 2.875, 11.331], [9.541, 9.507, 8.354], [1.878, 0.501, 11.035], [3.066, 2.214, 6.212], [2.293, 4.997, 10.745], [0.346, 6.641, 6.054], [4.986, 4.382, 22.376], [8.404, 4.268, 22.463], [1.381, 2.451, 21.179], [3.11, 0.752, 25.056], [0.845, 10.389, 20.664], [8.359, 9.844, 24.577], [4.751, 9.596, 22.492], [6.608, 7.439, 26.59], [10.019, 1.627, 21.184], [5.34, 5.562, 20.82], [6.712, 5.77, 22.93], [6.658, 1.718, 21.347], [10.109, 6.0, 25.067], [3.105, 4.626, 26.541], [8.363, 3.335, 26.163], [5.724, 1.171, 15.664], [4.861, 8.587, 26.161], [8.568, 8.138, 21.016], [1.361, 7.116, 24.774], [4.858, 1.871, 24.77], [4.86, 7.118, 24.772], [3.107, 9.876, 26.524], [8.57, 5.748, 21.044], [8.274, 9.575, 22.475], [5.055, 2.877, 20.872], [2.888, 1.187, 19.223], [0.462, 2.819, 14.079], [5.681, 8.199, 19.796], [10.108, 7.438, 26.59], [3.11, 5.999, 25.067], [1.543, 5.256, 20.966], [1.417, 4.042, 22.497], [4.967, 0.348, 21.001], [10.102, 0.439, 22.884], [6.608, 6.002, 25.064], [3.35, 1.786, 21.04], [10.113, 2.186, 26.583], [8.327, 2.867, 20.892], [8.36, 8.59, 26.162], [6.425, 8.428, 22.413], [8.364, 4.594, 24.584], [1.364, 1.87, 24.765], [1.355, 9.842, 24.576], [3.03, 3.819, 19.264], [6.612, 9.882, 26.533], [3.113, 8.397, 22.105], [4.865, 9.843, 24.578], [10.114, 4.628, 26.541], [1.224, 9.504, 22.4], [3.109, 2.182, 26.59], [6.605, 0.453, 22.973], [10.062, 3.135, 22.701], [4.855, 4.592, 24.584], [4.859, 3.335, 26.165], [10.149, 5.72, 22.94], [6.61, 4.629, 26.535], [1.515, 0.047, 18.58], [1.788, 1.901, 15.23], [6.776, 6.857, 21.128], [3.177, 5.824, 22.859], [8.358, 7.119, 24.773], [10.111, 0.751, 25.057], [6.609, 2.188, 26.586], [1.36, 8.586, 26.161], [6.609, 0.753, 25.058], [3.112, 7.436, 26.593], [10.109, 9.88, 26.532], [8.361, 1.87, 24.77], [3.268, 6.816, 19.838], [6.656, 3.182, 22.786], [1.362, 3.335, 26.163], [1.36, 4.591, 24.582], [9.861, 2.85, 17.749], [8.267, 7.162, 18.499], [9.826, 7.038, 21.745], [3.455, 2.869, 15.747], [5.222, 2.696, 16.165], [3.628, 3.685, 12.223], [2.876, 5.41, 18.695], [3.278, 3.243, 22.624], [0.938, 7.675, 21.209], [3.0, 0.403, 22.773], [0.118, 8.792, 18.318], [5.463, 2.824, 17.833], [1.334, 0.62, 16.702], [6.835, 6.748, 14.633], [4.883, 8.991, 18.421], [8.116, 9.845, 17.894], [9.019, 8.45, 17.71], [8.633, 6.576, 14.828], [10.337, 1.575, 18.971], [9.341, 4.226, 18.544], [7.191, 4.949, 12.946], [8.257, 0.372, 20.964], [4.016, 5.6, 17.475], [8.607, 2.274, 16.797], [9.096, 7.976, 15.934], [9.021, 5.155, 15.613], [5.369, 8.195, 17.031], [9.989, 8.428, 22.984], [1.364, 5.674, 18.0], [2.501, 6.735, 21.443], [5.49, 0.036, 18.29], [9.485, 6.752, 13.416], [3.109, 9.132, 18.44]]}, "structure_after_r2SCAN": {"cell_angstrom": [10.5, 10.5, 32.0], "elements": "O O Si O O O O O O Si Si O Si Si Si O O O Si O O O Si O O O Si Si O O Si O O O Si O Si O O Si O O O O O Si O Si O Si Si O O Si Si Si O O O O O Si O O O O Si Si O O O O Hf Hf O Hf O O Hf O Hf O O Hf Hf O Hf O Hf O O O O O O Hf O O O O O Hf O Hf O O Hf Hf O O Hf O O O O O O O O O Hf O O O O Hf O O Hf Hf Hf O O Hf O Hf Hf O O O O O Hf O Tc O Ge O Tc O Tc O O O O O O O Tc O Tc Tc O O O O O O O O O O O Ge O O O", "tags": "100001000111110101000100000111101001000111011101100111001001000100101010111212121111222121222211111122111121212122212122121122121111222222221122111111111111111111111111111111111", "positions_angstrom": [[5.285, 4.031, 10.338], [2.27, 1.735, 8.597], [4.449, 5.534, 6.4], [8.019, 7.15, 5.407], [8.524, 3.012, 6.632], [10.222, 5.422, 10.583], [5.318, 6.712, 5.659], [0.569, 9.319, 8.847], [6.514, 10.289, 7.897], [2.912, 0.798, 9.797], [2.293, 7.895, 11.99], [5.767, 8.538, 9.902], [10.161, 2.308, 12.751], [1.455, 0.113, 12.536], [6.81, 8.898, 8.715], [8.6, 2.671, 13.134], [5.598, 1.404, 6.034], [8.319, 9.056, 9.34], [6.651, 0.181, 6.299], [6.735, 7.722, 7.605], [9.37, 0.597, 8.051], [2.396, 0.778, 13.685], [8.494, 4.187, 7.744], [1.124, 5.967, 8.523], [9.398, 8.479, 7.098], [2.342, 7.92, 7.376], [1.857, 1.486, 7.01], [9.631, 3.936, 10.355], [4.182, 1.557, 10.54], [2.506, 6.49, 12.777], [7.47, 3.485, 12.317], [7.057, 4.287, 8.445], [4.686, 5.503, 13.287], [2.818, 5.676, 6.306], [5.484, 4.293, 8.789], [6.221, 4.114, 15.624], [4.62, 2.615, 6.532], [8.17, 0.663, 5.862], [8.886, 5.684, 7.328], [5.024, 7.771, 11.113], [1.418, 9.008, 12.774], [6.191, 7.472, 12.253], [1.88, 10.378, 6.778], [4.39, 6.31, 10.869], [10.438, 2.857, 11.246], [1.198, 5.973, 10.13], [4.791, 5.529, 7.995], [3.454, 5.355, 11.948], [3.753, 8.619, 11.693], [1.972, 9.331, 8.011], [1.638, 6.504, 7.056], [8.095, 3.893, 10.9], [10.44, 0.705, 12.744], [6.078, 6.196, 13.24], [9.27, 1.555, 6.728], [6.573, 7.714, 5.985], [1.475, 7.493, 10.639], [0.367, 1.914, 6.451], [4.869, 4.063, 5.8], [6.085, 2.658, 12.25], [4.868, 2.918, 8.134], [9.285, 6.987, 6.446], [3.149, 9.836, 9.003], [0.749, 3.519, 16.44], [9.59, 3.572, 8.772], [6.321, 9.27, 5.513], [4.715, 2.88, 11.332], [9.541, 9.507, 8.354], [1.914, 0.489, 11.034], [3.066, 2.214, 6.212], [2.31, 5.0, 10.73], [0.346, 6.641, 6.054], [4.759, 4.702, 21.9], [8.199, 4.585, 21.977], [1.171, 2.764, 20.717], [2.915, 1.079, 24.568], [0.61, 10.666, 20.242], [8.165, 10.17, 24.089], [4.584, 9.934, 21.987], [6.413, 7.765, 26.102], [9.804, 1.957, 20.727], [5.111, 5.914, 20.378], [6.524, 6.084, 22.456], [6.442, 2.074, 20.782], [9.914, 6.326, 24.579], [2.911, 4.952, 26.053], [8.168, 3.662, 25.676], [6.145, 1.388, 15.364], [4.666, 8.913, 25.673], [8.364, 8.466, 20.538], [1.166, 7.442, 24.287], [4.663, 2.197, 24.282], [4.665, 7.444, 24.284], [2.912, 10.203, 26.036], [8.374, 6.071, 20.57], [8.078, 9.917, 21.985], [4.787, 3.227, 20.4], [2.682, 1.411, 18.801], [0.652, 2.959, 13.842], [5.35, 8.506, 19.456], [9.913, 7.764, 26.102], [2.915, 6.326, 24.579], [1.4, 5.547, 20.466], [1.211, 4.363, 22.021], [4.779, 0.683, 20.499], [9.9, 0.754, 22.412], [6.414, 6.329, 24.576], [3.128, 2.083, 20.606], [9.918, 2.512, 26.096], [8.143, 3.214, 20.397], [8.165, 8.916, 25.674], [6.247, 8.752, 21.966], [8.17, 4.921, 24.096], [1.169, 2.196, 24.277], [1.16, 10.168, 24.089], [2.594, 4.092, 18.65], [6.417, 10.208, 26.045], [2.952, 8.716, 21.556], [4.67, 10.169, 24.09], [9.919, 4.954, 26.053], [1.029, 9.779, 21.956], [2.915, 2.509, 26.102], [6.401, 0.8, 22.458], [9.849, 3.454, 22.24], [4.66, 4.918, 24.097], [4.664, 3.662, 25.677], [9.973, 6.037, 22.449], [6.415, 4.955, 26.047], [1.286, 0.275, 18.241], [1.954, 2.093, 15.056], [6.568, 7.176, 20.688], [2.978, 6.158, 22.371], [8.163, 7.445, 24.285], [9.917, 1.077, 24.569], [6.415, 2.515, 26.098], [1.165, 8.912, 25.674], [6.415, 1.079, 24.57], [2.917, 7.762, 26.105], [9.914, 10.206, 26.044], [8.166, 2.196, 24.282], [3.009, 7.034, 19.24], [6.446, 3.505, 22.259], [1.167, 3.661, 25.675], [1.165, 4.917, 24.094], [9.779, 2.889, 17.103], [7.966, 7.366, 18.067], [9.621, 7.361, 21.264], [3.723, 2.734, 15.852], [5.505, 2.693, 16.211], [3.616, 3.664, 12.212], [2.232, 5.685, 18.193], [3.054, 3.554, 22.186], [0.758, 7.965, 20.756], [2.815, 0.705, 22.298], [-0.225, 9.005, 17.869], [5.876, 2.552, 17.878], [1.118, 0.882, 16.372], [6.911, 6.771, 14.605], [4.485, 8.995, 17.982], [7.891, 9.692, 16.719], [8.861, 8.395, 17.094], [8.649, 6.243, 14.322], [10.136, 1.815, 18.534], [8.864, 4.161, 17.653], [7.302, 5.03, 13.051], [8.055, 0.709, 20.473], [3.062, 5.936, 16.764], [8.897, 2.062, 15.965], [9.338, 7.492, 15.556], [9.232, 4.796, 14.863], [4.88, 7.941, 16.748], [9.786, 8.738, 22.511], [0.601, 5.972, 17.856], [2.347, 7.051, 20.919], [5.15, -0.035, 17.558], [9.419, 6.707, 12.935], [2.729, 9.284, 18.025]]}, "run_times": ["melt and quench of 2 cells with the learned potential PET-MAD, 64 runs (177 atoms): 2,318 to 9,558 s each on 4 vCPUs (AMD EPYC, Intel Xeon).", "r²SCAN relaxation, 124 runs (177 atoms): 171 to 2,116 s each on 16 vCPUs (AMD EPYC, Intel Xeon).", "HSE06 single point, 3 runs (177 atoms): 938 to 993 s each on 16 vCPUs (AMD EPYC)."]}